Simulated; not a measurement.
{"formula": "C18H16N2O4", "space_group": "P-1", "property": "band gap", "method": {"name": "HSE06, without phonons or spin–orbit coupling, but for the values that name the coupling", "program": "dft", "known_error": ""}, "notes": ["Coordinates of k are in the reciprocal axes of the conventional cell."], "structure": {"cell": {"a": 5.744, "b": 7.745, "c": 8.675, "alpha": 81.66, "beta": 76.45, "gamma": 78.28}, "sites": [["C", "2i", 0.0209, 0.4375, 0.4496], ["C", "2i", 0.0688, 0.1416, 0.7716], ["C", "2i", 0.2346, 0.4034, 0.3227], ["C", "2i", 0.2441, 0.279, 0.2183], ["C", "2i", 0.3206, 0.0964, 0.6809], ["C", "2i", 0.363, 0.5619, 0.8203], ["C", "2i", 0.3768, 0.0207, 0.5438], ["C", "2i", 0.4381, 0.4856, 0.2995], ["C", "2i", 0.4505, 0.2406, 0.1007], ["H", "2i", 0.1104, 0.6493, 0.5379], ["H", "2i", 0.095, 0.2084, 0.2311], ["H", "2i", 0.1184, 0.7434, 0.0362], ["H", "2i", 0.204, 0.4995, 0.8412], ["H", "2i", 0.2332, 0.99, 0.4951], ["H", "2i", 0.4636, 0.127, 0.7295], ["H", "2i", 0.4433, 0.5852, 0.3737], ["H", "2i", 0.4615, 0.1455, 0.018], ["O", "2i", 0.06, 0.2215, 0.898], ["O", "2i", 0.1106, 0.8903, 0.2653], ["N", "2i", 0.355, 0.6833, 0.9178]], "relaxed_in": "r²SCAN+rVV10", "starting_structure": "a measured one from the Crystallography Open Database"}, "values": {"band_gap_eV": 3.4, "gap_type": "indirect", "valence_top_at": "zone-boundary point k = (0.5, 0, 0)", "conduction_bottom_at": "zone-boundary point k = (0, 0.5, 0.5)", "least_direct_gap_eV": 3.52, "least_direct_gap_at": "zone-boundary point k = (0, 0.5, 0.5)", "band_gap_with_spin_orbit_eV": 3.4}, "ground_state": {"method": "r²SCAN+rVV10", "program": "dft", "energy_above_hull_meV_per_atom": 213, "band_gap_eV": 2.71, "magnetic_order": "none"}, "notes_on_the_results": {"notes": ["Spin–orbit coupling doesn't change the gap in r²SCAN on this structure, and so is taken not to change HSE06's.", "The remaining notes are on the crystal's structure and ground state.", "Its volume ends 8% smaller than in the measured structure from which it began. The calculation leaves out thermal and zero-point expansion."]}, "run_times": {"this_property": ["HSE06 single point with band energies (40 atoms, 32 k-points, bands at 7 k-points): 21 s on 16 vCPUs (AMD EPYC).", "r²SCAN single point, 2 runs (40 atoms): 5 s (32 k-points) and 10 s (120 k-points) on 16 vCPUs (AMD EPYC).", "r²SCAN single point with band energies, 3 runs (40 atoms, 32 k-points): from 6 s (bands at 55 k-points) to 11 s (bands at 130 k-points) on 16 vCPUs (AMD EPYC), summing to 26 s.", "r²SCAN+SOC single point with band energies (40 atoms, 32 k-points, with a search for the band edges over many further k-points): 13 s on 16 vCPUs (AMD EPYC).", "Together these used 20 vCPU-minutes.", "Of these, the runs added for a study of the band edges with spin–orbit coupling (methods run: r²SCAN, r²SCAN+SOC) used 14 vCPU-minutes.", "A calculation may also rest on runs that weren't added for it."]}}